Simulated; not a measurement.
{"formula": "HgSe", "space_group": "F-43m", "property": "the elastic constants, and the bulk, shear and Young's moduli", "method": {"name": "small strains, starting from the crystal as relaxed in AM05", "program": "VASP 6.6.1", "run_in": "AM05", "as_run": ["VASP strained the relaxed crystal, in AM05."], "in_general": "The cell is strained slightly along each independent direction, its atoms are relaxed, and the elastic constants are read from the stresses, in the ground state's own method and magnetic order. The moduli are Hill's means for a dense polycrystal at 0 K. They say how a perfect crystal gives at first, and nothing of when it yields or breaks. Our DFT code, VASP or ABINIT gives the forces and stresses, and our own scripts fit the constants to them. Outside our DFT code they also relax the atoms, and they correct VASP's stress for its cutoff."}, "notes": ["VASP strained the relaxed crystal, in AM05."], "values": {"bulk_modulus_in_GPa": 48, "shear_modulus_in_GPa": 16, "Young's_modulus_in_GPa": 42}, "structure": {"cell": {"a": 6.158}, "sites": [["Hg", "4a", 0, 0, 0], ["Se", "4c", 0.25, 0.25, 0.25]], "relaxed_in": "AM05", "starting_structure": "a measured one from the Crystallography Open Database"}, "notes_on_the_results": {"notes": ["Elastic constants in GPa (atoms relaxed under strains of about 2%): C₁₁ = 59.3, C₁₂ = 42.8, C₄₄ = 23.7.", "A polycrystal, by Hill's mean: bulk modulus 48.3 GPa, shear modulus 15.6 GPa, Young's modulus 42.1 GPa, Poisson's ratio 0.35."]}, "run_times": {"this_calculation": ["The learned potential PET-OMat, finite-difference Hessian to precondition DFT's relaxation, 2 runs (2 atoms): 9 s each on 4 vCPUs (AMD EPYC).", "VASP, AM05 relaxation in a fixed cell for the elastic constants, 2 runs (2 atoms, 19×19×19 k-mesh, 3 steps): 5.9 to 8.3 min each on 16 vCPUs (AMD EPYC).", "Together these used 3.8 vCPU-hours."]}}